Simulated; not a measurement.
{"formula": "Cr3SnN", "space_group": "P-4m2", "property": "electric field gradients and quadrupole couplings", "method": {"name": "r²SCAN", "program": "dft", "known_error": "In our tests on 74 crystals, none a known magnet or with a U, 83 quadrupole couplings lay typically 10% from the measured ones, but small ones can be far off, and in four salts with nearly degenerate d orbitals Fe's Mössbauer splittings were mostly 1.6 to 3 times too large."}, "notes": ["The gradients are for atoms at rest. Vzz is the tensor's principal value of largest size. A coupling is the size of eQVzz/h, for the isotope's tabulated quadrupole moment Q (Stone, IAEA, INDC(NDS)-0833, 2021). A site's number counts its element's sites in the structure's order.", "Spin–orbit coupling is left out, which can move the gradients at and beside Sn. In our tests it moved some heavy elements' by next to nothing, and Bi's in Bi₂Se₃ by over half.", "The gradients are those of the magnetic state, whose order, uneven filling of the orbitals or slight distortion can give a site a gradient or an asymmetry that the structure's symmetry forbids. Where it makes a site's atoms differ, the largest is given. An NQR line leaves out the hyperfine field of that order, which would split it.", "The remaining notes are on the crystal's structure and ground state.", "A non-collinear magnetic order, of which none was calculated, may be lower.", "r²SCAN can give a metal moments that are too large, or that the real one lacks, and can choose the wrong order.", "r²SCAN's large moments on Cr made several metals' volumes over 5% too large in our tests.", "r²SCAN puts the magnetic metals Cr, Fe and Co too low in energy beside many of their compounds, so this crystal's energy above the hull may be too high."], "caution": "Some of these results are doubtful; see the notes after them.", "values": {"sites": {"Cr1": {"Vzz_1e21_V_per_m2": -6.58, "asymmetry": 0.0, "isotope": "53Cr", "quadrupole_coupling_size_MHz": 23.9, "highest_NQR_line_MHz": 11.9}, "Cr2": {"Vzz_1e21_V_per_m2": -6.26, "asymmetry": 0.17, "isotope": "53Cr", "quadrupole_coupling_size_MHz": 22.7, "highest_NQR_line_MHz": 11.4}, "Sn": {"Vzz_1e21_V_per_m2": 4.47, "asymmetry": 0.0}, "N": {"Vzz_1e21_V_per_m2": -0.92, "asymmetry": 0.0, "Vzz_axis": "along c (towards a neighbouring Cr)", "isotope": "14N", "quadrupole_coupling_size_MHz": 0.455, "highest_NQR_line_MHz": 0.341}}}, "structure": {"cell": {"a": 4.145, "c": 4.035}, "sites": [["Cr", "1a", 0, 0, 0], ["Cr", "2g", 0, 0.5, 0.4602], ["Sn", "1b", 0.5, 0.5, 0], ["N", "1d", 0, 0, 0.5]], "relaxed_in": "r²SCAN", "starting_structure": "a calculated one from the Materials Project"}, "ground_state": {"method": "r²SCAN", "program": "dft", "energy_above_hull_meV_per_atom": 103, "magnetic_order": "antiferromagnetic", "kind_of_order_is_decided_in_this_method": false}, "notes_on_the_results": {"notes": ["By Löwdin's projections, N's p orbital along the axis of Vzz holds 1.48 electrons, and the two across it 1.45 each on average. These counts move charge from anions to cations, so they compare only between sites with like neighbours, and to about 0.03 electron. In our tests an imbalance of under 0.2 electron followed the gradient poorly.", "At Cr1, Cr2 and Sn, a coarser mesh of k-points may change the gradient by up to a quarter, or by 0.04 × 10²¹ V/m² where it is small.", "The remaining notes are on the crystal's structure and ground state.", "The crystal's relaxation began in space group Pm-3m with 5 atoms in the primitive cell, and didn't keep that symmetry.", "The magnetic order is undecided, since the lowest states are too close to rank with confidence."]}, "run_times": {"this_property": ["r²SCAN single point with electric field gradients, 2 runs (10 atoms, spin-polarised): 33 s (1,352 k-points) and 63 s (2,744 k-points) on 16 vCPUs (AMD EPYC).", "r²SCAN single point (10 atoms, 648 k-points, spin-polarised): 69 s on 4 vCPUs (AMD EPYC).", "Together these used 30 vCPU-minutes."]}}